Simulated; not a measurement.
{"formula": "Ca2Sc2Sb2O", "space_group": "I4/mmm", "property": "Mössbauer parameters", "of": {"nucleus": "121Sb"}, "method": {"name": "r²SCAN", "program": "dft", "known_error": "In our tests its isomer shifts missed 16 measured ones by 0.5 mm/s on average, and its quadrupole couplings missed 83 measured ones of various elements, three of them Sb's, by 10% in the median."}, "notes": ["The parameters are for atoms at rest. Velocities are for the γ ray of 37.13 keV. The coupling is eQVzz, for the ground level's tabulated quadrupole moment Q of −543 mb (Stone, IAEA, INDC(NDS)-0833, 2021).", "The hyperfine field rests on the calculated magnetic order, leaves out its orbital and dipolar parts, and isn't given as a value. At Sb in Pd₂MnSb it was 15% too large (Phys. Rev. C 13, OSTI 7362589).", "The isomer shift is against InSb, from the density at the nucleus by a straight line that is fitted to the measured shifts of 16 sites. In our tests that line put InSb itself at +0.47 mm/s, and not at zero. How well it ranks similar crystals hasn't been tested.", "Spin–orbit coupling is left out, which can move the gradients at and beside Sb. In our tests it moved some heavy elements' by next to nothing, and Bi's in Bi₂Se₃ by over half.", "The gradients are those of the magnetic state, whose order, uneven filling of the orbitals or slight distortion can give a site a gradient or an asymmetry that the structure's symmetry forbids."], "caution": "The crystal's structure or ground state is in some doubt; see the notes after the results.", "structure": {"cell": {"a": 4.397, "c": 16.46}, "sites": [["Ca", "4e", 0, 0, 0.169], ["Sc", "4c", 0, 0.5, 0], ["Sb", "4e", 0, 0, 0.3689], ["O", "2a", 0, 0, 0]], "relaxed_in": "r²SCAN", "starting_structure": "a calculated one from the Alexandria database"}, "values": {"sites": {"Sb": {"isomer_shift_mm_per_s": 1.91, "quadrupole_coupling_mm_per_s": -1.38, "Vzz_1e21_V_per_m2": 3.16, "asymmetry": 0.14, "Vzz_axis": "along c (towards a neighbouring Ca)", "contact_hyperfine_field_T": null}}}, "ground_state": {"method": "r²SCAN", "program": "dft", "energy_above_hull_meV_per_atom": 25, "magnetic_order": "antiferromagnetic"}, "notes_on_the_results": {"notes": ["At Sb the calculation gives a contact hyperfine field of size 0.2 T.", "By Löwdin's projections, Sb's valence shell holds 1.54 s and 4.20 p electrons, of which the p orbital along the axis of Vzz holds 1.40 electrons, and the two across it 1.40 each on average. These counts move charge from anions to cations, so they compare only between sites with like neighbours, and to about 0.03 electron. In our tests an imbalance of under 0.2 electron followed the gradient poorly. In a few test crystals an s electron was worth about −19 mm/s of shift, and a p electron +1.", "The remaining notes are on the crystal's structure and ground state.", "Only some starts reach its moments, and DFT often gives such a metal moments that the real one lacks, so this one's may not be real.", "In its magnetic order, a distortion strains the crystal by up to 0.3%, which is averaged out in the structure that is given."]}, "run_times": {"this_property": ["r²SCAN single point with electric field gradients, 2 runs (14 atoms, spin-polarised): 41 s (288 k-points) and 69 s (600 k-points) on 16 vCPUs (AMD EPYC).", "r²SCAN single point (14 atoms, 288 k-points, spin-polarised): 44 s on 16 vCPUs (AMD EPYC).", "Together these used 41 vCPU-minutes."]}}